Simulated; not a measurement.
{"material": "amorphous SiO₂/largely crystalline HfO₂ with an oxide layer of 75% Ga and 25% Sn", "family": "dipole layers between amorphous silica and largely crystalline hafnia", "design": {"dopant": "Ga", "codopant": "Sn", "share": 25}, "added_cations_1e14_per_cm2": {"Ga": 5.44, "Sn": 1.81}, "method": "Learned potentials made this structure. NEP89 quenched the two films, and PET-MAD relaxed them, and then, with every mass set to 25 u, melted the middle of the stack at 5000 K, held it at 3200 K for 4.5 ps, cooled it to 1400 K in 9 ps and then to 100 K, and relaxed it. r²SCAN at 500 eV (PAW, Γ point, dipole correction) then relaxed it for up to 12 steps, towards 0.12 eV/Å. Atoms tagged 0 stayed where the potentials put them, and those tagged 2 moved as one body. The undoped stacks' and crystalline oxides' values were calculated beforehand in the DFT code, with the same PAW files. A threshold shift is the vacuum step of a blank, which is the same stack with a layer of HfO₂, less this stack's.", "check_against_measurements": "This method missed its check: for six elements, differences between mean shifts were 0.32 V off, where 0.25 was allowed and predicting no change gives 0.44. That supports a large change's direction, and not its size. The other quantities are unchecked. No measured shift was compared for Ga. No measured shift was compared for Sn.", "limits": "There is no silicon channel, gate metal or fixed charge, and the layer was put at the interface by hand. The potentials have no explicit long-range electrostatics. PET-MAD's energies favour large dipoles more than r²SCAN's do, so it probably exaggerates differences between layers. The slab's free faces can set its gap. The melt's height is fixed by an assumed volume for each oxide, which the added thickness mostly repeats.", "note": "This is one small glass. Its step scatters from glass to glass by 0.6 to 1.2 V, depending on the layer, so only the mean of many is a prediction. A state's shares are as the DFT code divides it among the atoms, and another division would give other shares.", "zero_of_the_shifts": "The blank only adds HfO₂ to HfO₂, which should shift nothing, yet its vacuum step lies 0.26 ± 0.05 V from that of the stack with no layer, for an unknown cause. So the zero of these shifts is unsure by about that much, and those from the blank were mostly more negative than the measured ones.", "threshold_shift_of_all_cells_V": {"mean": 0.078, "standard_error": 0.067, "cells": 119, "mean_from_the_stack_with_no_layer": 0.344}, "r2SCAN": {"vacuum_step_hafnia_less_silica_eV": -1.823, "slab_gap_eV": 3.83, "highest_filled_state_shares": {"O": 0.95, "Si": 0.02, "Hf": 0.01, "Sn": 0.01, "Ga": 0.01}, "lowest_empty_state_shares": {"O": 0.52, "Si": 0.01, "Hf": 0.26, "Sn": 0.18, "Ga": 0.03}, "threshold_shift_V": -0.031, "largest_force_left_eV_per_angstrom": 0.116, "dopants": {"Ga": {"effective_coordination_number": 4.32, "oxygen_bond_angstrom": 1.869, "share_of_its_oxygens_on_Si": 0.29, "share_of_its_oxygens_on_Hf": 0.67}, "Sn": {"effective_coordination_number": 4.32, "oxygen_bond_angstrom": 1.984, "share_of_its_oxygens_on_Si": 0.11, "share_of_its_oxygens_on_Hf": 0.67}}, "Si_O_Si_bridges": 43, "oxygens_on_one_Si": 10, "O_O_bonds": 0}, "structure_from_the_learned_potentials": {"cell_angstrom": [10.5, 10.5, 29.0], "elements": "O O O O O O O O O O Si O O Si O Si O Si Si Si O O Si O Si Si O O O O O O O O O Si Si Si Si O O O O Si Si Si Si O O O O O O Si O Si Si Si O Si Si O O O Si O O O O O O O Hf O O Hf O O O Hf Hf O Hf O Hf Hf Hf Hf O Hf O O Hf O O O Hf Hf Hf O O O O O O O O O O O O Hf Hf O Hf Hf O O O Hf O O Hf O O O O O Hf O O O O O O Hf O O Hf O O O O Hf Sn Sn O O O O O Ga O O O Ga O Ga O Ga O Ga O O Ga", "tags": "000000101001100110010111001110000001011111110011010100101011101010111111111211222211112211212122112222211112221211221211111121212122122122112222111111111111111111111", "positions_angstrom": [[5.554, 1.892, 6.365], [6.562, 4.452, 5.857], [10.26, 9.547, 7.803], [0.335, 1.472, 8.921], [4.855, 10.169, 7.73], [3.696, 0.195, 5.389], [6.128, 4.77, 18.37], [0.95, 10.071, 5.476], [1.114, 8.922, 12.953], [6.982, 8.707, 7.831], [5.445, 3.518, 6.659], [2.103, 9.724, 15.307], [4.201, 0.584, 11.665], [2.313, 3.588, 6.293], [0.058, 5.784, 8.068], [3.427, 7.341, 9.711], [4.924, 5.58, 12.754], [0.138, 5.9, 6.454], [1.889, 1.726, 8.525], [3.255, 10.423, 16.145], [4.656, 7.613, 8.635], [1.926, 7.155, 9.13], [1.713, 8.424, 14.394], [7.798, 3.557, 9.789], [2.177, 0.62, 5.849], [10.296, 10.442, 9.131], [1.615, 4.656, 9.999], [1.657, 0.98, 12.551], [5.545, 2.462, 10.542], [8.821, 9.131, 5.772], [3.919, 3.954, 6.201], [5.776, 3.847, 8.249], [0.394, 7.495, 6.104], [2.238, 0.575, 7.457], [6.264, 9.827, 5.589], [6.759, 8.373, 12.865], [7.304, 8.705, 6.217], [4.035, 1.998, 10.856], [0.797, 5.998, 9.498], [9.998, 5.641, 14.037], [8.825, 10.488, 9.847], [6.328, 5.63, 10.276], [3.394, 8.671, 10.666], [2.776, 4.784, 11.124], [7.601, 5.665, 6.299], [6.919, 4.729, 9.053], [8.435, 0.173, 11.421], [5.229, 8.766, 12.476], [7.612, 5.646, 7.922], [3.73, 5.95, 10.494], [9.173, 5.46, 5.853], [7.666, 1.558, 11.669], [2.057, 3.175, 7.84], [10.387, 9.056, 6.26], [0.765, 9.865, 10.386], [5.102, 0.3, 6.245], [4.615, 9.578, 11.245], [5.566, 8.991, 8.595], [10.372, 6.33, 10.789], [0.811, 10.205, 11.987], [7.022, 2.902, 11.075], [7.103, 7.134, 5.762], [2.94, 7.438, 14.292], [1.957, 2.213, 5.427], [6.295, 5.549, 11.935], [1.336, 4.87, 5.943], [5.756, 9.601, 10.072], [6.966, 4.071, 12.212], [3.388, 3.338, 11.533], [7.149, 6.852, 12.428], [3.019, 1.623, 9.661], [7.737, 9.389, 12.062], [6.372, 8.29, 16.323], [3.739, 1.302, 15.366], [8.642, 7.12, 19.985], [1.382, 7.28, 22.079], [4.934, 6.922, 20.024], [1.472, 3.136, 14.788], [8.382, 5.915, 23.554], [10.132, 4.615, 23.183], [4.884, 2.031, 22.082], [4.884, 5.912, 23.551], [10.112, 5.336, 19.39], [1.287, 4.351, 19.634], [8.549, 1.072, 15.992], [10.167, 8.39, 19.259], [6.63, 9.864, 23.181], [6.635, 4.619, 23.182], [5.463, 6.61, 16.54], [6.808, 10.122, 19.163], [6.631, 8.391, 21.789], [4.737, 2.741, 19.972], [1.381, 2.029, 22.083], [1.163, 7.013, 20.028], [1.381, 8.72, 23.604], [8.38, 0.662, 23.558], [2.973, 10.146, 19.487], [2.788, 3.21, 19.022], [10.13, 9.866, 23.182], [3.133, 3.141, 21.797], [10.132, 3.141, 21.795], [8.379, 8.721, 23.601], [4.886, 3.472, 23.608], [4.944, 10.075, 19.714], [8.455, 2.011, 20.003], [2.978, 8.405, 18.565], [9.629, 2.382, 14.908], [4.879, 0.662, 23.554], [10.132, 8.391, 21.792], [3.132, 8.392, 21.791], [9.256, 10.159, 14.916], [8.382, 7.279, 22.076], [6.782, 6.381, 19.393], [8.409, 7.478, 16.196], [4.881, 7.28, 22.077], [3.133, 4.615, 23.184], [1.534, 1.748, 19.847], [1.383, 5.911, 23.552], [10.311, 6.785, 17.954], [6.71, 3.166, 19.511], [8.731, 9.851, 19.745], [9.968, 4.506, 17.058], [10.117, 0.878, 19.36], [9.793, 1.745, 17.511], [8.383, 3.472, 23.608], [0.527, 7.778, 15.361], [10.129, 5.863, 21.596], [7.169, 10.228, 17.008], [8.382, 2.029, 22.083], [4.564, 3.053, 17.078], [1.381, 3.469, 23.611], [3.124, 0.614, 21.597], [2.946, 0.455, 17.658], [3.132, 5.864, 21.597], [10.128, 0.613, 21.598], [5.542, 1.292, 16.575], [4.882, 8.72, 23.605], [6.629, 0.614, 21.597], [9.852, 6.121, 15.895], [6.752, 8.185, 18.451], [1.379, 0.661, 23.556], [6.634, 5.864, 21.594], [6.635, 3.142, 21.794], [3.13, 9.867, 23.182], [3.05, 6.659, 19.399], [0.376, 2.304, 13.324], [10.304, 3.568, 12.01], [8.215, 4.659, 19.606], [6.529, 1.578, 18.351], [6.854, 1.902, 15.369], [9.819, 0.387, 12.288], [0.272, 3.002, 16.393], [6.788, 8.575, 14.439], [10.156, 9.608, 17.662], [3.749, 4.725, 15.308], [3.077, 3.037, 15.717], [2.107, 5.339, 12.533], [4.774, 4.98, 16.954], [0.97, 9.787, 19.855], [0.079, 5.341, 12.338], [4.746, 9.745, 16.272], [3.489, 5.791, 13.818], [3.392, 5.117, 18.273], [1.937, 2.939, 17.247], [9.684, 8.892, 16.077]]}, "structure_after_r2SCAN": {"cell_angstrom": [10.5, 10.5, 29.0], "elements": "O O O O O O O O O O Si O O Si O Si O Si Si Si O O Si O Si Si O O O O O O O O O Si Si Si Si O O O O Si Si Si Si O O O O O O Si O Si Si Si O Si Si O O O Si O O O O O O O Hf O O Hf O O O Hf Hf O Hf O Hf Hf Hf Hf O Hf O O Hf O O O Hf Hf Hf O O O O O O O O O O O O Hf Hf O Hf Hf O O O Hf O O Hf O O O O O Hf O O O O O O Hf O O Hf O O O O Hf Sn Sn O O O O O Ga O O O Ga O Ga O Ga O Ga O O Ga", "tags": "000000101001100110010111001110000001011111110011010100101011101010111111111211222211112211212122112222211112221211221211111121212122122122112222111111111111111111111", "positions_angstrom": [[5.554, 1.892, 6.365], [6.562, 4.452, 5.857], [10.26, 9.547, 7.803], [0.335, 1.472, 8.921], [4.855, 10.169, 7.73], [3.696, 0.195, 5.389], [6.35, 4.817, 18.13], [0.95, 10.071, 5.476], [1.177, 8.927, 12.864], [6.982, 8.707, 7.831], [5.445, 3.518, 6.659], [2.192, 9.758, 15.192], [4.208, 0.534, 11.672], [2.313, 3.588, 6.293], [0.058, 5.784, 8.068], [3.452, 7.302, 9.709], [4.981, 5.642, 12.695], [0.138, 5.9, 6.454], [1.889, 1.726, 8.525], [3.387, 10.454, 15.968], [4.656, 7.613, 8.635], [1.955, 7.145, 9.118], [1.793, 8.449, 14.295], [7.784, 3.542, 9.785], [2.177, 0.62, 5.849], [10.296, 10.442, 9.131], [1.605, 4.648, 9.976], [1.705, 0.984, 12.443], [5.537, 2.429, 10.557], [8.821, 9.131, 5.772], [3.919, 3.954, 6.201], [5.776, 3.847, 8.249], [0.394, 7.495, 6.104], [2.238, 0.575, 7.457], [6.264, 9.827, 5.589], [6.876, 8.357, 12.798], [7.304, 8.705, 6.217], [4.028, 1.951, 10.863], [0.813, 6.007, 9.477], [10.073, 5.603, 13.966], [8.818, 10.528, 9.799], [6.367, 5.649, 10.27], [3.437, 8.587, 10.729], [2.789, 4.748, 11.073], [7.601, 5.665, 6.299], [6.919, 4.729, 9.053], [8.464, 0.184, 11.374], [5.33, 8.75, 12.477], [7.612, 5.646, 7.922], [3.764, 5.878, 10.426], [9.173, 5.46, 5.853], [7.669, 1.541, 11.671], [2.057, 3.175, 7.84], [10.387, 9.056, 6.26], [0.775, 9.829, 10.335], [5.102, 0.3, 6.245], [4.649, 9.533, 11.261], [5.566, 8.991, 8.595], [10.392, 6.37, 10.757], [0.847, 10.206, 11.918], [7.015, 2.88, 11.068], [7.103, 7.134, 5.762], [3.024, 7.469, 14.214], [1.957, 2.213, 5.427], [6.361, 5.546, 11.917], [1.336, 4.87, 5.943], [5.762, 9.594, 10.07], [6.971, 4.047, 12.206], [3.373, 3.301, 11.523], [7.252, 6.822, 12.416], [3.021, 1.588, 9.66], [7.831, 9.342, 11.945], [6.47, 8.324, 16.195], [3.875, 1.32, 15.174], [8.843, 7.188, 19.771], [1.597, 7.373, 21.861], [5.136, 6.957, 19.813], [1.583, 3.107, 14.619], [8.597, 6.007, 23.337], [10.347, 4.708, 22.966], [5.1, 2.124, 21.864], [5.1, 6.004, 23.333], [10.326, 5.378, 19.191], [1.529, 4.44, 19.445], [8.681, 1.113, 15.855], [10.364, 8.448, 19.053], [6.845, 9.956, 22.963], [6.85, 4.711, 22.964], [5.599, 6.625, 16.339], [7.017, 10.195, 18.99], [6.846, 8.484, 21.571], [4.964, 2.799, 19.764], [1.596, 2.122, 21.865], [1.375, 7.092, 19.817], [1.596, 8.813, 23.386], [8.595, 0.755, 23.34], [3.177, 10.177, 19.299], [2.997, 3.254, 18.808], [10.345, 9.958, 22.964], [3.348, 3.234, 21.58], [10.348, 3.234, 21.578], [8.594, 8.814, 23.383], [5.101, 3.564, 23.39], [5.148, 10.152, 19.52], [8.669, 2.084, 19.796], [3.207, 8.442, 18.383], [9.701, 2.454, 14.77], [5.094, 0.755, 23.336], [10.347, 8.484, 21.574], [3.347, 8.485, 21.574], [9.393, 10.211, 14.773], [8.597, 7.372, 21.859], [6.988, 6.427, 19.179], [8.501, 7.482, 16.119], [5.096, 7.372, 21.859], [3.348, 4.708, 22.966], [1.725, 1.833, 19.651], [1.598, 6.003, 23.334], [10.528, 6.834, 17.768], [6.928, 3.228, 19.293], [8.931, 9.913, 19.571], [10.124, 4.528, 16.971], [10.324, 0.937, 19.171], [9.959, 1.786, 17.341], [8.598, 3.565, 23.39], [0.6, 7.789, 15.221], [10.344, 5.955, 21.378], [7.294, 10.257, 16.84], [8.597, 2.121, 21.866], [4.697, 3.061, 16.924], [1.597, 3.562, 23.394], [3.34, 0.706, 21.379], [3.118, 0.506, 17.484], [3.347, 5.957, 21.38], [10.343, 0.706, 21.381], [5.68, 1.307, 16.405], [5.097, 8.812, 23.387], [6.844, 0.706, 21.38], [9.944, 6.135, 15.8], [6.915, 8.25, 18.294], [1.594, 0.754, 23.338], [6.849, 5.956, 21.376], [6.85, 3.235, 21.577], [3.346, 9.959, 22.964], [3.248, 6.688, 19.203], [0.426, 2.32, 13.181], [10.324, 3.579, 11.889], [8.417, 4.732, 19.414], [6.761, 1.647, 18.13], [6.972, 1.901, 15.19], [9.864, 0.411, 12.212], [0.41, 3.042, 16.22], [7.0, 8.632, 14.352], [10.297, 9.653, 17.464], [3.844, 4.734, 15.171], [3.197, 3.039, 15.535], [2.142, 5.343, 12.475], [4.954, 4.982, 16.752], [1.174, 9.848, 19.64], [0.105, 5.342, 12.258], [4.866, 9.756, 16.078], [3.53, 5.821, 13.716], [3.598, 5.156, 18.082], [2.078, 2.985, 17.07], [9.75, 8.905, 15.911]]}, "run_times": ["melt and quench of 2 cells with the learned potential PET-MAD, 64 runs (165 atoms): 4,170 to 7,216 s each on 4 vCPUs (AMD EPYC).", "r²SCAN relaxation, 128 runs (165 atoms): 129 to 1,462 s each on 16 vCPUs (AMD EPYC, Intel Xeon).", "HSE06 single point, 4 runs (165 atoms): 573 to 1,313 s each on 16 vCPUs (AMD EPYC, Intel Xeon)."]}